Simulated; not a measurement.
{"material": "Co(0001) on Hf-ended SrHfO₃(101) (orthorhombic perovskite structure)", "family": "metal films on oxides and halides", "design": {"metal": "Co(0001)", "substrate": "SrHfO3(101):Hf"}, "interface": "Co(0001) on Hf-ended SrHfO₃(101) (orthorhombic perovskite structure)", "metal_structure": "hcp", "model": "A clean film on a clean face, at 0 K. It is strained to a common cell with at least six of its atoms to a layer, and never to a smaller one or a multiple of that, even where the two lattices match, so it usually meets the face at many different sites. The work of adhesion is the work to part them, or twice the metal's surface energy if that is less. The contact angle follows from it by the Young–Dupré equation.", "method": "r²SCAN+rVV10 with PAW at 450 eV, in the DFT code. The learned potential PET-MAD searched for the face's reconstruction and the film's placing, and DFT relaxed the lowest that it found, with the ceramic's lower half held and the film's outer layers rigid. There is no dipole correction. Each material's crystal and surface energy, and an insulator's band edges, were calculated once beforehand, and aren't among this design's timed runs.", "check_against_measurements": {"summary": "The work of adhesion was compared with published wetting, mostly read at second hand (Harding 1970, Ogino 1973, Li 1992, Gladkikh 2015, and others). Nearly all is of liquid drops, whose works were divided by 0.78, the median ratio of the liquids' measured tensions to the calculated surface energies. On 46 pairs, changes were 0.73 J/m² off, against 0.84 for predicting none, but changes of substrate alone were no better than predicting none, and Fe, Co and Ni on silica came out about 1 J/m² too low. So the least change is supported only for a change of metal. A single contact angle, fitted to all pairs, does better, at 0.60. Pairs that reacted in the laboratory were left out, though some are allowed here, such as Ti on MgO. The angle was not scored, and the height and the barrier are unchecked. Three pairs that were found later, on Y₂O₃ and BaTiO₃, were missed by 0.4 to 0.6 J/m², and leave those figures nearly as they are. Only 16 of the listed crystals were compared, so the rest are unchecked, as are films of Sb, Bi and compounds.", "properties": {"work of adhesion": {"bar": "missed, with an error in a change of 0.73 J/m² where at most 0.45 was allowed, and 73% of signs right where 80% were needed", "least_change_taken_as_resolved": "0.8 J/m²"}}, "failed": {"a work of adhesion's change between two substrates": "an error in a change of 0.68 J/m², against a bar of 0.45 and 0.60 for predicting no change"}}, "known_limit": "The work to part is the strained film's, while the metal's surface energy is the unstrained one. The contact angle, the cap on the work of adhesion and any interface energy therefore mix the two, and may be biased where the strain changes the film's area by over 5%, as it does in this cell. The size of that bias wasn't calculated.", "warnings": ["This face's ending names its highest atoms, or an ionic crystal's highest cation, which needn't make up its whole outer plane.", "The pair was screened for reactions by a potential with no spin, which can miss this metal's."], "work_of_adhesion_J_per_m2": 1.6, "work_to_part_J_per_m2": 1.6, "work_to_part_before_sides_relax_J_per_m2": 2.32, "work_to_part_by_PET_MAD_J_per_m2": 1.52, "given_back_as_sides_relax_J_per_m2": {"film": 0.34, "ceramic": 0.38}, "contact_angle_degrees": 112, "metal_surface_energy_J_per_m2": 2.55, "ceramic_surface_energy_mean_of_both_faces_J_per_m2": 1.5, "first_layer_above_highest_ceramic_atom_angstrom": 2.22, "first_layer_to_nearest_ceramic_atom": {"Co–O": {"least_angstrom": 1.9, "mean_angstrom": 2.84, "film_atoms": 28, "film_atoms_near_the_least": 8, "near_means_within_angstrom": 0.35}, "Co–Hf": {"least_angstrom": 2.78, "mean_angstrom": 3.18, "film_atoms": 28, "film_atoms_near_the_least": 16, "near_means_within_angstrom": 0.35}, "Co–Sr": {"least_angstrom": 4.15, "mean_angstrom": 4.88, "film_atoms": 28, "film_atoms_near_the_least": 5, "near_means_within_angstrom": 0.35}}, "in_the_top_angstrom_of_a_cell_of_the_bare_face": "8 O and 4 Hf", "area_angstrom2": 132.8, "film_principal_strains": [-0.0466, -0.0544], "angle_as_laid_between_film_shortest_in_plane_bond_and_face_shortest_repeat_degrees": 0.0, "k_mesh": [3, 2, 1], "electron_barrier_with_HSE06_edges_eV": 2.81, "ceramic_HSE06_gap_on_its_mesh_eV": 5.88, "barrier_range_over_the_middle_atoms_eV": 0.18, "barrier_definition": "The bulk's HSE06 conduction edge, lined up on the electrostatic potential at the slab's middle atoms, less the slab's r²SCAN+rVV10 Fermi level. The range is the span of those atoms' line-ups. That span is between single sites of a thin, relaxed slab, and isn't the mean's error. In 173 test designs the innermost atoms alone moved the mean by at most about 0.25 eV.", "bulk_HSE06_and_r2SCAN_edges_seconds_on_16_CPUs": 79, "crystals": ["SrHfO₃ is indexed in Pnma, with a = 5.781 Å, b = 8.139 Å, c = 5.754 Å, as DFT relaxed it. It started from the Materials Project's entry mp-3378, which PET-MAD relaxed first."], "structure_relaxed_by_PET_MAD": {"cell_angstrom": [[0.0, -8.139, 0.0], [16.313, 0.0, 0.0], [0.0, 0.0, 29.666]], "elements": ["O", "O", "O", "O", "O", "O", "O", "O", "Hf", "Hf", "Hf", "Hf", "Hf", "Hf", "Hf", "Hf", "O", "O", "O", "O", "O", "O", "O", "O", "Sr", "Sr", "Sr", "Sr", "O", "O", "O", "O", "O", "O", "O", "O", "Sr", "Sr", "Sr", "Sr", "O", "O", "O", "O", "O", "O", "O", "O", "Hf", "Hf", "Hf", "Hf", "Hf", "Hf", "Hf", "Hf", "O", "O", "O", "O", "O", "O", "O", "O", "Sr", "Sr", "Sr", "Sr", "O", "O", "O", "O", "O", "O", "O", "O", "Sr", "Sr", "Sr", "Sr", "O", "O", "O", "O", "O", "O", "O", "O", "Hf", "Hf", "Hf", "Hf", "Hf", "Hf", "Hf", "Hf", "O", "O", "O", "O", "O", "O", "O", "O", "Sr", "Sr", "Sr", "Sr", "O", "O", "O", "O", "O", "O", "O", "O", "Sr", "Sr", "Sr", "Sr", "Co", "Co", "Co", "Co", "Co", "Co", "Co", "Co", "Co", "Co", "Co", "Co", "Co", "Co", "Co", "Co", "Co", "Co", "Co", "Co", "Co", "Co", "Co", "Co", "Co", "Co", "Co", "Co", "Co", "Co", "Co", "Co", "Co", "Co", "Co", "Co", "Co", "Co", "Co", "Co", "Co", "Co", "Co", "Co", "Co", "Co", "Co", "Co", "Co", "Co", "Co", "Co", "Co", "Co", "Co", "Co", "Co", "Co", "Co", "Co", "Co", "Co", "Co", "Co", "Co", "Co", "Co", "Co", "Co", "Co", "Co", "Co", "Co", "Co", "Co", "Co", "Co", "Co", "Co", "Co", "Co", "Co", "Co", "Co", "Co", "Co", "Co", "Co", "Co", "Co", "Co", "Co", "Co", "Co", "Co", "Co", "Co", "Co", "Co", "Co", "Co", "Co", "Co", "Co", "Co", "Co", "Co", "Co", "Co", "Co", "Co", "Co"], "positions_angstrom": [[10.317, -2.035, 15.891], [1.809, -2.033, 15.978], [12.224, -4.226, 15.967], [4.152, -4.028, 15.978], [12.226, -7.972, 15.959], [4.151, -8.172, 15.976], [14.628, -6.104, 15.939], [6.177, -6.104, 15.866], [10.139, 0.044, 15.655], [2.03, 0.032, 15.727], [14.342, -8.195, 15.722], [6.227, -8.217, 15.639], [14.337, -4.019, 15.722], [6.231, -3.994, 15.644], [10.141, -4.118, 15.651], [2.028, -4.102, 15.729], [14.241, -2.035, 15.27], [6.16, -2.035, 15.15], [8.188, -0.058, 15.129], [0.029, -0.04, 15.269], [8.189, -4.012, 15.128], [0.027, -4.024, 15.275], [10.112, -6.105, 15.194], [2.035, -6.103, 15.293], [12.191, -6.109, 13.79], [4.067, -6.105, 13.817], [-0.083, -6.104, 13.79], [8.061, -6.105, 13.687], [10.539, -3.759, 13.663], [2.384, -3.76, 13.722], [10.539, -0.308, 13.664], [2.388, -0.307, 13.721], [13.996, -7.825, 13.715], [5.839, -7.82, 13.655], [13.992, -4.384, 13.716], [5.838, -4.387, 13.658], [8.313, -2.035, 13.576], [0.158, -2.034, 13.699], [12.357, -2.034, 13.623], [4.227, -2.038, 13.582], [14.528, -2.034, 12.021], [6.36, -2.034, 11.975], [8.202, -4.334, 11.862], [0.047, -4.355, 11.901], [8.203, -7.876, 11.862], [0.048, -7.855, 11.901], [10.562, -6.104, 11.856], [2.42, -6.104, 11.881], [14.323, -0.01, 11.64], [6.158, -0.008, 11.614], [10.25, -0.005, 11.621], [2.084, -0.002, 11.645], [10.25, -4.065, 11.621], [2.083, -4.068, 11.644], [14.322, -4.061, 11.641], [6.158, -4.062, 11.615], [9.929, -2.034, 11.376], [1.755, -2.034, 11.424], [12.289, -0.277, 11.364], [4.117, -0.284, 11.362], [12.289, -3.793, 11.362], [4.117, -3.785, 11.364], [14.117, -6.104, 11.305], [5.97, -6.104, 11.274], [16.295, -6.105, 9.743], [8.139, -6.105, 9.743], [12.169, -6.105, 9.701], [4.013, -6.105, 9.701], [14.565, -3.755, 9.592], [6.409, -3.755, 9.592], [14.565, -0.316, 9.592], [6.409, -0.316, 9.592], [10.022, -7.838, 9.585], [1.866, -7.838, 9.585], [10.022, -4.372, 9.586], [1.866, -4.372, 9.586], [12.403, -2.035, 9.549], [4.247, -2.035, 9.549], [8.297, -2.035, 9.475], [0.141, -2.035, 9.475], [10.555, -2.035, 7.832], [2.399, -2.035, 7.832], [12.292, -4.447, 7.738], [4.136, -4.447, 7.738], [12.293, -7.763, 7.739], [4.136, -7.763, 7.739], [14.728, -6.105, 7.79], [6.572, -6.105, 7.79], [10.256, -8.119, 7.498], [2.1, -8.119, 7.498], [10.256, -4.092, 7.498], [2.1, -4.092, 7.498], [14.327, -0.013, 7.513], [6.171, -0.013, 7.513], [14.327, -4.058, 7.513], [6.171, -4.058, 7.513], [13.905, -2.035, 7.35], [5.749, -2.035, 7.35], [8.219, -0.373, 7.348], [0.062, -0.373, 7.348], [8.219, -3.698, 7.348], [0.062, -3.698, 7.348], [9.945, -6.105, 7.154], [1.788, -6.105, 7.154], [12.31, -6.105, 5.717], [4.154, -6.105, 5.717], [16.077, -6.105, 5.688], [7.92, -6.105, 5.688], [10.437, -3.724, 5.5], [2.281, -3.724, 5.5], [10.438, -0.348, 5.5], [2.281, -0.348, 5.5], [14.201, -7.808, 5.519], [6.045, -7.808, 5.519], [14.201, -4.402, 5.519], [6.045, -4.402, 5.519], [8.526, -2.035, 5.574], [0.37, -2.035, 5.574], [12.217, -2.036, 5.59], [4.061, -2.036, 5.59], [11.809, -12.228, 17.853], [11.809, -8.106, 17.84], [12.913, -6.105, 18.289], [14.074, -12.217, 18.368], [12.917, -10.184, 18.216], [14.059, -8.14, 18.358], [15.186, -6.094, 17.75], [16.371, -12.185, 18.146], [15.22, -10.166, 18.205], [16.368, -8.113, 18.157], [17.526, -6.096, 18.188], [18.685, -12.21, 18.362], [17.557, -10.162, 17.79], [18.674, -8.142, 18.37], [19.836, -6.116, 18.23], [20.937, -12.192, 17.856], [19.844, -10.177, 18.278], [20.936, -8.143, 17.859], [22.26, -6.102, 17.757], [23.338, -12.2, 18.291], [22.193, -10.152, 18.193], [23.38, -8.14, 18.26], [24.547, -6.11, 18.231], [25.687, -12.209, 18.274], [24.525, -10.181, 18.231], [25.73, -8.135, 18.306], [10.558, -6.086, 18.208], [10.512, -10.172, 17.78], [11.707, -5.368, 20.12], [11.683, -9.444, 20.012], [12.857, -7.43, 20.195], [14.042, -5.411, 20.219], [12.848, -11.482, 20.181], [14.036, -9.478, 20.206], [15.218, -7.413, 20.166], [16.349, -5.393, 20.066], [15.221, -11.488, 20.198], [16.385, -9.462, 20.082], [17.514, -7.417, 20.192], [18.699, -5.408, 20.207], [17.518, -11.486, 20.161], [18.696, -9.483, 20.214], [19.889, -7.412, 20.19], [21.054, -5.375, 20.034], [19.882, -11.497, 20.196], [21.032, -9.438, 20.112], [22.172, -7.41, 20.052], [23.352, -5.409, 20.167], [22.177, -11.5, 20.142], [23.355, -9.467, 20.167], [24.519, -7.421, 20.2], [25.697, -5.397, 20.176], [24.53, -11.491, 20.2], [25.698, -9.478, 20.18], [10.561, -7.428, 20.159], [10.568, -11.477, 20.07], [11.709, -12.18, 22.162], [11.709, -8.11, 22.162], [12.874, -6.075, 22.162], [14.04, -12.18, 22.162], [12.874, -10.145, 22.162], [14.04, -8.11, 22.162], [15.205, -6.075, 22.162], [16.37, -12.18, 22.162], [15.205, -10.145, 22.162], [16.37, -8.11, 22.162], [17.535, -6.075, 22.162], [18.7, -12.18, 22.162], [17.535, -10.145, 22.162], [18.7, -8.11, 22.162], [19.865, -6.075, 22.162], [21.031, -12.18, 22.162], [19.865, -10.145, 22.162], [21.031, -8.11, 22.162], [22.196, -6.075, 22.162], [23.361, -12.18, 22.162], [22.196, -10.145, 22.162], [23.361, -8.11, 22.162], [24.526, -6.075, 22.162], [25.691, -12.18, 22.162], [24.526, -10.145, 22.162], [25.691, -8.11, 22.162], [10.544, -6.075, 22.162], [10.544, -10.145, 22.162], [11.709, -5.397, 24.166], [11.709, -9.467, 24.166], [12.874, -7.432, 24.166], [14.04, -5.397, 24.166], [12.874, -11.502, 24.166], [14.04, -9.467, 24.166], [15.205, -7.432, 24.166], [16.37, -5.397, 24.166], [15.205, -11.502, 24.166], [16.37, -9.467, 24.166], [17.535, -7.432, 24.166], [18.7, -5.397, 24.166], [17.535, -11.502, 24.166], [18.7, -9.467, 24.166], [19.865, -7.432, 24.166], [21.031, -5.397, 24.166], [19.865, -11.502, 24.166], [21.031, -9.467, 24.166], [22.196, -7.432, 24.166], [23.361, -5.397, 24.166], [22.196, -11.502, 24.166], [23.361, -9.467, 24.166], [24.526, -7.432, 24.166], [25.691, -5.397, 24.166], [24.526, -11.502, 24.166], [25.691, -9.467, 24.166], [10.544, -7.432, 24.166], [10.544, -11.502, 24.166]]}, "structure_relaxed_by_DFT": {"cell_angstrom": [[0.0, -8.139, 0.0], [16.313, 0.0, 0.0], [0.0, 0.0, 29.666]], "elements": ["O", "O", "O", "O", "O", "O", "O", "O", "Hf", "Hf", "Hf", "Hf", "Hf", "Hf", "Hf", "Hf", "O", "O", "O", "O", "O", "O", "O", "O", "Sr", "Sr", "Sr", "Sr", "O", "O", "O", "O", "O", "O", "O", "O", "Sr", "Sr", "Sr", "Sr", "O", "O", "O", "O", "O", "O", "O", "O", "Hf", "Hf", "Hf", "Hf", "Hf", "Hf", "Hf", "Hf", "O", "O", "O", "O", "O", "O", "O", "O", "Sr", "Sr", "Sr", "Sr", "O", "O", "O", "O", "O", "O", "O", "O", "Sr", "Sr", "Sr", "Sr", "O", "O", "O", "O", "O", "O", "O", "O", "Hf", "Hf", "Hf", "Hf", "Hf", "Hf", "Hf", "Hf", "O", "O", "O", "O", "O", "O", "O", "O", "Sr", "Sr", "Sr", "Sr", "O", "O", "O", "O", "O", "O", "O", "O", "Sr", "Sr", "Sr", "Sr", "Co", "Co", "Co", "Co", "Co", "Co", "Co", "Co", "Co", "Co", "Co", "Co", "Co", "Co", "Co", "Co", "Co", "Co", "Co", "Co", "Co", "Co", "Co", "Co", "Co", "Co", "Co", "Co", "Co", "Co", "Co", "Co", "Co", "Co", "Co", "Co", "Co", "Co", "Co", "Co", "Co", "Co", "Co", "Co", "Co", "Co", "Co", "Co", "Co", "Co", "Co", "Co", "Co", "Co", "Co", "Co", "Co", "Co", "Co", "Co", "Co", "Co", "Co", "Co", "Co", "Co", "Co", "Co", "Co", "Co", "Co", "Co", "Co", "Co", "Co", "Co", "Co", "Co", "Co", "Co", "Co", "Co", "Co", "Co", "Co", "Co", "Co", "Co", "Co", "Co", "Co", "Co", "Co", "Co", "Co", "Co", "Co", "Co", "Co", "Co", "Co", "Co", "Co", "Co", "Co", "Co", "Co", "Co", "Co", "Co", "Co", "Co"], "positions_angstrom": [[10.128, -2.085, 15.88], [1.743, -2.079, 15.937], [12.184, -4.251, 15.993], [4.088, -4.036, 15.834], [12.182, -8.101, 16.003], [4.082, -8.297, 15.837], [14.461, -6.151, 15.892], [6.066, -6.153, 15.814], [10.137, 0.0, 15.581], [1.97, -0.01, 15.673], [14.269, -8.242, 15.656], [6.205, -8.258, 15.577], [14.268, -4.057, 15.671], [6.21, -4.042, 15.586], [10.141, -4.162, 15.579], [1.977, -4.141, 15.672], [14.198, -2.08, 15.256], [6.162, -2.081, 15.132], [8.161, -0.06, 15.145], [-0.034, -0.064, 15.249], [8.163, -4.102, 15.151], [-0.033, -4.095, 15.27], [10.116, -6.152, 15.155], [1.996, -6.147, 15.286], [12.19, -6.13, 13.742], [4.046, -6.133, 13.806], [-0.127, -6.135, 13.763], [8.027, -6.138, 13.653], [10.544, -3.765, 13.647], [2.31, -3.769, 13.696], [10.543, -0.366, 13.646], [2.309, -0.355, 13.694], [13.945, -7.871, 13.689], [5.824, -7.842, 13.637], [13.958, -4.395, 13.691], [5.832, -4.43, 13.638], [8.316, -2.073, 13.574], [0.141, -2.074, 13.675], [12.367, -2.062, 13.533], [4.184, -2.06, 13.594], [14.522, -2.05, 12.002], [6.353, -2.051, 11.982], [8.198, -4.332, 11.871], [0.031, -4.375, 11.888], [8.198, -7.913, 11.865], [0.03, -7.864, 11.882], [10.534, -6.12, 11.858], [2.403, -6.119, 11.879], [14.32, -0.025, 11.612], [6.149, -0.031, 11.6], [10.239, -0.02, 11.597], [2.069, -0.015, 11.626], [10.239, -4.08, 11.598], [2.071, -4.082, 11.626], [14.32, -4.073, 11.613], [6.149, -4.069, 11.601], [9.935, -2.05, 11.374], [1.747, -2.049, 11.407], [12.28, -0.286, 11.357], [4.108, -0.294, 11.374], [12.281, -3.808, 11.358], [4.109, -3.801, 11.374], [14.098, -6.118, 11.323], [5.98, -6.119, 11.284], [16.295, -6.105, 9.743], [8.139, -6.105, 9.743], [12.169, -6.105, 9.701], [4.013, -6.105, 9.701], [14.565, -3.755, 9.592], [6.409, -3.755, 9.592], [14.565, -0.316, 9.592], [6.409, -0.316, 9.592], [10.022, -7.838, 9.585], [1.866, -7.838, 9.585], [10.022, -4.372, 9.586], [1.866, -4.372, 9.586], [12.403, -2.035, 9.549], [4.247, -2.035, 9.549], [8.297, -2.035, 9.475], [0.141, -2.035, 9.475], [10.555, -2.035, 7.832], [2.399, -2.035, 7.832], [12.292, -4.447, 7.738], [4.136, -4.447, 7.738], [12.293, -7.763, 7.739], [4.136, -7.763, 7.739], [14.728, -6.105, 7.79], [6.572, -6.105, 7.79], [10.256, -8.119, 7.498], [2.1, -8.119, 7.498], [10.256, -4.092, 7.498], [2.1, -4.092, 7.498], [14.327, -0.013, 7.513], [6.171, -0.013, 7.513], [14.327, -4.058, 7.513], [6.171, -4.058, 7.513], [13.905, -2.035, 7.35], [5.749, -2.035, 7.35], [8.219, -0.373, 7.348], [0.062, -0.373, 7.348], [8.219, -3.698, 7.348], [0.062, -3.698, 7.348], [9.945, -6.105, 7.154], [1.788, -6.105, 7.154], [12.31, -6.105, 5.717], [4.154, -6.105, 5.717], [16.077, -6.105, 5.688], [7.92, -6.105, 5.688], [10.437, -3.724, 5.5], [2.281, -3.724, 5.5], [10.438, -0.348, 5.5], [2.281, -0.348, 5.5], [14.201, -7.808, 5.519], [6.045, -7.808, 5.519], [14.201, -4.402, 5.519], [6.045, -4.402, 5.519], [8.526, -2.035, 5.574], [0.37, -2.035, 5.574], [12.217, -2.036, 5.59], [4.061, -2.036, 5.59], [11.599, -12.331, 17.946], [11.594, -8.184, 17.955], [12.708, -6.19, 18.459], [13.926, -12.308, 18.525], [12.621, -10.283, 18.413], [13.886, -8.225, 18.478], [14.961, -6.18, 17.731], [16.205, -12.254, 18.24], [15.009, -10.25, 18.298], [16.172, -8.208, 18.259], [17.323, -6.195, 18.318], [18.49, -12.348, 18.478], [17.388, -10.24, 17.733], [18.458, -8.232, 18.511], [19.738, -6.222, 18.385], [20.689, -12.254, 17.724], [19.599, -10.286, 18.465], [20.679, -8.258, 17.731], [22.033, -6.194, 17.694], [23.027, -12.323, 18.44], [21.919, -10.261, 18.33], [23.068, -8.232, 18.383], [24.29, -6.218, 18.404], [25.437, -12.307, 18.367], [24.247, -10.291, 18.39], [25.47, -8.25, 18.413], [10.326, -6.195, 18.325], [10.252, -10.268, 17.777], [11.464, -5.467, 20.329], [11.428, -9.548, 20.241], [12.604, -7.555, 20.384], [13.814, -5.527, 20.43], [12.61, -11.615, 20.372], [13.792, -9.581, 20.419], [14.981, -7.502, 20.348], [16.11, -5.483, 20.242], [14.982, -11.587, 20.425], [16.145, -9.556, 20.268], [17.282, -7.516, 20.427], [18.456, -5.503, 20.432], [17.289, -11.566, 20.336], [18.437, -9.58, 20.426], [19.646, -7.515, 20.402], [20.824, -5.442, 20.24], [19.65, -11.6, 20.413], [20.786, -9.507, 20.326], [21.913, -7.492, 20.23], [23.107, -5.522, 20.348], [21.928, -11.575, 20.353], [23.115, -9.561, 20.391], [24.284, -7.547, 20.411], [25.454, -5.499, 20.39], [24.281, -11.617, 20.415], [25.46, -9.602, 20.32], [10.318, -7.531, 20.316], [10.329, -11.587, 20.197], [11.464, -12.289, 22.465], [11.464, -8.22, 22.465], [12.629, -6.185, 22.465], [13.794, -12.289, 22.465], [12.629, -10.254, 22.465], [13.794, -8.22, 22.465], [14.959, -6.185, 22.465], [16.124, -12.289, 22.465], [14.959, -10.254, 22.465], [16.124, -8.22, 22.465], [17.29, -6.185, 22.465], [18.455, -12.289, 22.465], [17.29, -10.254, 22.465], [18.455, -8.22, 22.465], [19.62, -6.185, 22.465], [20.785, -12.289, 22.465], [19.62, -10.254, 22.465], [20.785, -8.22, 22.465], [21.95, -6.185, 22.465], [23.115, -12.289, 22.465], [21.95, -10.254, 22.465], [23.115, -8.22, 22.465], [24.281, -6.185, 22.465], [25.446, -12.289, 22.465], [24.281, -10.254, 22.465], [25.446, -8.22, 22.465], [10.298, -6.185, 22.465], [10.298, -10.254, 22.465], [11.464, -5.506, 24.468], [11.464, -9.576, 24.468], [12.629, -7.541, 24.468], [13.794, -5.506, 24.468], [12.629, -11.611, 24.468], [13.794, -9.576, 24.468], [14.959, -7.541, 24.468], [16.124, -5.506, 24.468], [14.959, -11.611, 24.468], [16.124, -9.576, 24.468], [17.289, -7.541, 24.468], [18.455, -5.506, 24.468], [17.289, -11.611, 24.468], [18.455, -9.576, 24.468], [19.62, -7.541, 24.468], [20.785, -5.506, 24.468], [19.62, -11.611, 24.468], [20.785, -9.576, 24.468], [21.95, -7.541, 24.468], [23.115, -5.506, 24.468], [21.95, -11.611, 24.468], [23.115, -9.576, 24.468], [24.281, -7.541, 24.468], [25.446, -5.506, 24.468], [24.281, -11.611, 24.468], [25.446, -9.576, 24.468], [10.298, -7.541, 24.468], [10.298, -11.611, 24.468]]}, "run_times": ["search of a film's placings with PET-MAD (232 atoms): 662 s on 16 vCPUs (AMD EPYC).", "r²SCAN+rVV10 relaxation of a slab, 4 runs (112 to 232 atoms): 111 to 3,665 s each on 60 vCPUs (AMD EPYC, Intel Xeon).", "r²SCAN+rVV10 relaxation of a slab, 2 runs (120 atoms): 142 to 771 s each on 16 vCPUs (AMD EPYC).", "r²SCAN+rVV10 levels of a slab (232 atoms): 326 s on 60 vCPUs (Intel Xeon)."]}